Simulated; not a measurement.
{"formula": "Li2CoGeS4", "space_group": "Pc", "property": "surface energy and band edges", "of": {"face": "(0 1 1)", "terminations": ["half a plane of Li, with LiS at 0.91 Å beneath it as cut", "half a plane of Li, with S at 0.12 Å beneath it as cut"]}, "method": {"name": "r²SCAN on a slab, with HSE06 for the band edges that are marked so", "program": "dft", "known_error": "Magnets with a gap are untested, and on ten faces of other crystals ionisation energies were on average 0.8 eV too low in r²SCAN and 0.4 eV off in HSE06, and up to 1.7 and 1.1 too low."}, "notes": ["The slab was started in the crystal's magnetic order, and no other was tried at the face.", "The band edges are the crystal's own, and leave out the face's states in the gap, which either side may hold.", "The moments are sizes, for each element's outermost atoms, however deep those lie. Each is within a sphere whose radius is about 0.4 of its atom's shortest bond, so a change in that bond at the face changes the value by that alone.", "The cut leaves half of one plane on each side, and a face that ends in a whole plane can have very different values.", "The cut breaks 7.9 Li–S (2.41 to 2.49 Å) and 3.2 Co–S (2.28 to 2.29 Å) bonds per nm², for the two new faces together.", "The slab's two sides differ, so its energy and stress are their means, and any pair of numbers is in the order of the terminations.", "The slab's atoms weren't shaken in DFT, so any distortion that orders the orbitals at the face may have been missed. In our tests with a U on six faces whose ions have a choice of orbitals, shaking lowered two surface energies, by 12 and 23%.", "The slab is bare and stoichiometric. A learned potential (PET-OMat) chose its cut and starting positions, from which r²SCAN relaxed it, with its middle held. A reconstruction may have been missed.", "The remaining notes are on the crystal's structure and ground state.", "r²SCAN can choose the wrong magnetic order, or give one to a crystal that really has none."], "caution": "Some of these results are doubtful; see the notes after them.", "values": {"mean_surface_energy_J_per_m2": 0.48, "ionisation_energy_eV": [5.68, 5.91], "electron_affinity_eV": [4.14, 4.37], "ionisation_energy_hse06_eV": [6.55, 6.72], "electron_affinity_hse06_eV": [3.48, 3.65], "empty_surface_states_below_conduction_bottom_eV": 0.26, "mean_tensile_surface_stress_averaged_over_directions_N_per_m": 0.2, "outer_atoms_move_out_from_slab_middle_A": [{"Li": -1.61}, {"Li": -0.27}], "moment_within_spheres_of_topmost_atoms_μB": [{"Co": 2.33}, {"Co": 2.29}], "their_moment_within_spheres_in_the_crystal_μB": [{"Co": 2.35}, {"Co": 2.35}]}, "structure": {"cell": {"a": 6.215, "b": 6.517, "c": 9.993, "beta": 128.37}, "sites": [["Li", "2a", 0, 0.1587, 0], ["Li", "2a", 0.2518, 0.331, 0.7559], ["Co", "2a", 0.7422, 0.3227, 0.2477], ["Ge", "2a", 0.494, 0.1767, 0.5021], ["S", "2a", 0.1271, 0.1913, 0.4937], ["S", "2a", 0.3919, 0.3198, 0.2673], ["S", "2a", 0.6178, 0.1478, 0.0121], ["S", "2a", 0.8394, 0.3428, 0.7341]], "relaxed_in": "r²SCAN", "starting_structure": "a calculated one from the Materials Cloud three-dimensional crystals database, as copied in the data set Massive Atomic Diversity", "slab": {"atoms": 128, "thickness_A": 20.0, "surface_cell": {"a": 11.93, "b": 11.94, "gamma": 62.8}}}, "ground_state": {"method": "r²SCAN", "program": "dft", "energy_above_hull_meV_per_atom": 0, "magnetic_order": "antiferromagnetic"}, "notes_on_the_results": {"notes": ["Relaxing forms new Li–S bonds of 2.47 Å in place of severed ones.", "It moves Li atoms by up to 2.3 Å, so the values are of a face that has rearranged, and may no longer end as it was cut.", "Another cut of this face, which the learned potential puts about as low or lower, wasn't calculated to the end or failed a check.", "The remaining notes are on the crystal's structure and ground state.", "Without a U, the gap in r²SCAN of a compound with moments on an open d shell can be several times too narrow."]}, "run_times": {"this_property": ["The learned potential PET-OMat, first guess at the structure, which DFT may not use (32 atoms): 9 s on 4 vCPUs (AMD EPYC).", "The learned potential PET-OMat, screening and relaxations of candidate slabs, 4 runs: from 78 s (at most 96 atoms, 1 face) to 7.3 min (at most 200 atoms, 8 faces) on 16 vCPUs (AMD EPYC), summing to 14 min.", "r²SCAN single point, 24 runs (spin-polarised): from 13 s (32 atoms, 24 k-points) to 43 min (96 atoms, 45 k-points, cell with vacuum) on 16 vCPUs, summing to 3.0 h.", "r²SCAN relaxation in a fixed cell, 10 runs (spin-polarised, cell with vacuum): from 65 s (64 atoms, 4 k-points, 5 steps) to 20 min (96 atoms, 18 k-points, 5 steps) on 16 vCPUs, summing to 70 min.", "r²SCAN single point with band energies, 4 runs (spin-polarised): from 14 s (32 atoms, 12 k-points, bands at 1 k-point) to 27 min (96 atoms, 45 k-points, bands at 17 k-points, cell with vacuum) on 16 vCPUs, summing to 42 min.", "HSE06 single point with band energies (32 atoms, 12 k-points, bands at 4 k-points, spin-polarised): 84 s on 16 vCPUs (Intel Xeon).", "HSE06 single point, 2 runs (4 k-points, spin-polarised, cell with vacuum): 12 min (64 atoms) and 23 min (96 atoms) on 16 vCPUs (Intel Xeon).", "HSE06 single point, 2 runs (64 atoms, 8 k-points, spin-polarised, cell with vacuum): 18 to 22 min each on 32 vCPUs (Intel Xeon).", "Together these used 113 vCPU-hours.", "These runs were for 5 cuts of its faces together."]}}